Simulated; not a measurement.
{"formula": "SrCaLa2Ni", "space_group": "P4/mmm", "property": "relaxed structure and formation energy", "method": {"name": "r²SCAN", "program": "dft", "known_error": "On alloys and other crystals with few anions or none in our tests, it missed measured formation enthalpies by 0.05 eV per atom and volumes by 1.5% on average. Its competing phases and elements may have used any of our builds. Put on one zero, their energies agreed within 0.13 meV per atom in nine of ten, but about one magnetic run in fifty ended in another state."}, "notes": ["A learned potential took the relaxation's first steps, and DFT finished it. No distortion of lower symmetry was looked for, except any that an order of spins or orbitals brings, so the crystal may be unstable against one.", "The hull is built from a list of measured and predicted phases of these elements, in the same method. Most of those were relaxed by a learned potential and then loosely by DFT, which in a few left the potential's cell as it was.", "In our tests the cohesive energies of 22 transition metals missed by 0.4 eV per atom on average, and a compound carries its elements' errors in proportion.", "The states at the Fermi level are averaged over about 0.1 eV.", "Our list of phases has no other structure of this formula, so none was compared."], "structure": {"cell": {"a": 5.542, "c": 5.985}, "sites": [["Sr", "1a", 0, 0, 0], ["Ca", "1c", 0.5, 0.5, 0], ["La", "2e", 0, 0.5, 0.5], ["Ni", "1d", 0.5, 0.5, 0.5]], "relaxed_in": "r²SCAN", "before_relaxation": {"source": "a calculated one from the Alexandria database", "space_group": "P4/mmm", "cell": {"a": 5.565, "c": 5.933}, "sites": [["Sr", "1a", 0, 0, 0], ["Ca", "1c", 0.5, 0.5, 0], ["La", "2e", 0, 0.5, 0.5], ["Ni", "1d", 0.5, 0.5, 0.5]]}}, "values": {"formation_energy_eV_per_atom": -0.052, "energy_above_hull_meV_per_atom": 78, "cohesive_energy_eV_per_atom": 3.33, "band_gap_eV": 0.0, "states_at_fermi_level_per_eV_per_atom": 0.97, "unenhanced_sommerfeld_coefficient_mJ_per_K2_per_mol_of_atoms": 2.28, "density_g_per_cm3": 4.19, "volume_Å3_per_atom": 36.76, "magnetic_order": "none", "dimensions_of_bonding": 3, "is_polar": false, "nearest_neighbours_Å": {"La–Ni": 2.77, "Ca–Ni": 2.99, "Sr–Ca": 3.92}, "neighbours": {"Sr": "4 Ca at 3.92 Å and 8 La at 4.08 Å [cuboctahedron]", "Ca": "2 Ni at 2.99 Å (180° apart) and 4 Sr at 3.92 Å", "La": "2 Ni at 2.77 Å (180° apart), 4 La at 3.92 Å, 4 Sr at 4.08 Å and 4 Ca at 4.08 Å", "Ni": "4 La at 2.77 Å and 2 Ca at 2.99 Å"}, "lowest_mixture_of_other_formulas": [{"formula": "La7Ni3", "space_group": "P6_3mc", "share_of_atoms": 0.5, "formation_energy_eV_per_atom": -0.2, "structure_is_from": "the Materials Project"}, {"formula": "Sr2Ca", "space_group": "P-3m1", "share_of_atoms": 0.3, "formation_energy_eV_per_atom": -0.01, "structure_is_from": "our own calculations"}, {"formula": "LaNi", "space_group": "Cmcm", "share_of_atoms": 0.1, "formation_energy_eV_per_atom": -0.264, "structure_is_from": "the Materials Project"}, {"formula": "Ca", "share_of_atoms": 0.1}], "energy_above_that_mixture_meV_per_atom": 78}, "notes_on_the_results": {"notes": ["The formation energy is relative to fcc Sr (ferromagnetic in r²SCAN, unlike the real metal; the moments lower that metal by about 8 meV per Sr atom), fcc Ca, double hcp La and ferromagnetic fcc Ni.", "No lower state came from starting with parallel or opposed spins."]}, "run_times": {"relaxation_and_ground_state": ["The learned potential PET-OMat, first guess at the structure, which DFT may not use (5 atoms): 12 s on 4 vCPUs (AMD EPYC).", "r²SCAN single point, 10 runs: from 10 s (5 atoms, 250 k-points, light settings) to 47 s (10 atoms, 5×5×5 k-mesh, spin-polarised, light settings) on 4 vCPUs, summing to 3.4 min.", "r²SCAN relaxation (5 atoms, 200 k-points, 5 steps): 17 s on 4 vCPUs (AMD EPYC).", "r²SCAN relaxation (5 atoms, 490 k-points, 4 steps): 7 s on 16 vCPUs (AMD EPYC).", "r²SCAN single point with band energies (5 atoms, 250 k-points, bands at 138 k-points): 22 s on 4 vCPUs (AMD EPYC).", "Together these used 19 vCPU-minutes."]}}